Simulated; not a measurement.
{"formula": "Ba2HTeO6", "space_group": "P1", "property": "altermagnetism and spin splitting", "method": {"name": "r²SCAN", "program": "dft", "known_error": "Its classing of a given order agreed with a second analysis for all 137 antiferromagnets in our tests, so it is as sure as the calculated order and structure."}, "notes": ["The values leave out spin–orbit coupling.", "The remaining notes are on the crystal's structure and ground state.", "Where the moments lie on non-metals, the gap in r²SCAN can be far narrower than a hybrid functional's.", "r²SCAN can choose the wrong magnetic order, or give one to a crystal that really has none."], "values": {"is_altermagnet": false, "largest_spin_moment_within_a_sphere_μB": 0.46}, "structure": {"cell": {"a": 5.283, "b": 6, "c": 6.161, "alpha": 99.33, "beta": 112.47, "gamma": 114.76}, "sites": [["Ba", "1a", 0, 0, 0], ["Ba", "1a", 0.0141, 0.5616, 0.4461], ["H", "1a", 0.6858, 0.044, 0.4719], ["Te", "1a", 0.4912, 0.2756, 0.7136], ["O", "1a", 0.0384, 0.1051, 0.5118], ["O", "1a", 0.4445, 0.0167, 0.8615], ["O", "1a", 0.482, 0.0386, 0.4349], ["O", "1a", 0.5747, 0.5296, 1.0093], ["O", "1a", 0.5498, 0.5254, 0.5554], ["O", "1a", 0.9555, 0.4709, 0.945]], "relaxed_in": "r²SCAN", "starting_structure": "a calculated one from the Alexandria database"}, "ground_state": {"method": "r²SCAN", "program": "dft", "energy_above_hull_meV_per_atom": 90, "magnetic_order": "antiferromagnetic"}, "notes_on_the_results": {"notes": ["In the calculated order, spins are parallel out to 2.34 Å, and opposed in all of the O4–O6 pairs at 3.00 Å. An element's sites are numbered as they come in the structure. The real crystal's pattern can be another.", "It isn't an altermagnet, since a translation takes one spin's atoms to the other's, which makes the two spins' bands the same at every k-point. None of the orders that were searched is one."]}}